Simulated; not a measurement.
{"material": "GaN with Be on 4.17% of the cation sites and Ge on 4.17% of the cation sites, stress-free", "series": ["GaN with 2 Be on cation sites and 2 X on cation sites, in a cell of 48 formula units, stress-free: the element X changes", "GaN with 2 X on cation sites and 2 Ge on cation sites, in a cell of 48 formula units, stress-free: the element X changes", "GaN with n Be on cation sites and n Ge on cation sites, in a cell of 48 formula units, stress-free: the number n changes"], "method": "Plane-wave PAW DFT in our DFT code, with static nuclei, in a neutral periodic cell of 48 formula units, Ga44Be2Ge2N48. Structures were searched with the learned potential PET-MAD, which also proposed the steps, and relaxed on r²SCAN+rVV10's forces at the k-point (¼, ¼, ¼). Values in r²SCAN, PBEsol and LDA are each relaxed again in that functional, on its own lattice, and HSE06's are single points on the r²SCAN+rVV10 structures. Energies, gaps and charges are taken on four k-points that include Γ, after a search for lower electronic states, which also tries spin in the main method, and in the others if the gap is narrow. A gap is between the last filled and the first empty level there, a defect's included. The smooth cutoff is centred at 570 eV, or 510 eV in HSE06. The cell's size and c/a are free, and it keeps its hexagonal or cubic shape. The cations are in one fixed quasi-random arrangement. Coordinations are Hoppe's effective ones, with their weighted bond lengths. The layered structure is the wurtzite's own cell, relaxed with each column's mean buckling held at zero, so it needn't be a minimum. Rock salt and zinc blende have a quasi-random arrangement of their own. Two cells' levels are lined up by the mean electrostatic potential at their N atoms. There is no vibrational, surface or interface energy.", "known_errors": ["The checks against measurements give mean differences, for r²SCAN+rVV10 unless another method is named. Our marks were set beforehand. A value's is in brackets, and changes between compositions or stresses have to be within 50% of their size, with 80% going the right way.", "The lattice constant a, against AlScN and GaScN films: 0.8% off on 13 values (mark 1%); the changes are 31% off; 9 of 9 go the right way. This met our marks.", "The ratio c/a, against AlScN, AlBN, GaScN and ZnMgO films: 0.9% off on 20 values (mark 1.5%); the changes are 33% off; 12 of 12 go the right way. This met our marks.", "The HSE06 gap, against AlScN, AlBN, AlYN and ZnMgO films: 12% off on 13 values (mark 10%); the changes are 39% off; 7 of 8 go the right way. This missed our marks.", "The dopant's share past which rock salt is lower than wurtzite, against where it first appears in films: 33% off on 4 values (mark 25%). This missed our marks. It's 49% against 35 to 40% in AlScN, 37% against 58% in ZnMgO, and 19% against 30% in AlCrN.", "Other dopants weren't checked, nor the effects of vacancies or strain.", "VASP's r²SCAN+rVV10 differs by 1% on 7 energies (of 339 meV per formula unit on average).", "In undoped crystals, on 33 energies (of 350 meV per formula unit on average), the differences from the RPA are 3% for r²SCAN+rVV10, 5% for r²SCAN, 9% for PBEsol, 6% for LDA and 4% for HSE06.", "A doped cell's stress-free phases are searched twice, the second time harder. So a lower form may remain.", "Another quasi-random arrangement of the dopants changed 36 energies between phases by 5% on average, and 27 meV per formula unit at most."], "energy_over_the_wurtzite_phase_meV_per_formula_unit": {"layered hexagonal (held flat)": {"r²SCAN+rVV10": 479.9, "r²SCAN": 483.9, "PBEsol": 457.0, "LDA": 475.3, "HSE06": 478.7, "methods_agree_on_the_sign": "yes"}, "rock salt": {"r²SCAN+rVV10": 889.5, "r²SCAN": 940.6, "PBEsol": 851.3, "LDA": 871.2, "HSE06": 947.7, "methods_agree_on_the_sign": "yes"}, "zinc blende": {"r²SCAN+rVV10": 18.8, "r²SCAN": 19.1, "PBEsol": 16.6, "LDA": 16.1, "HSE06": 24.1, "methods_agree_on_the_sign": "yes"}}, "lowest_of_these": {"r²SCAN+rVV10": "wurtzite", "r²SCAN": "wurtzite", "PBEsol": "wurtzite", "LDA": "wurtzite", "HSE06": "wurtzite"}, "changes": {"from": "GaN, stress-free", "the layered hexagonal (held flat) phase's energy over the wurtzite phase's, in meV per formula unit": {"r²SCAN+rVV10": -10.3, "r²SCAN": -11.5, "PBEsol": -11.1, "LDA": -11.7, "HSE06": -11.0, "methods_agree_on_the_sign": "yes"}, "the rock salt phase's energy over the wurtzite phase's, in meV per formula unit": {"r²SCAN+rVV10": -1.8, "r²SCAN": -6.5, "PBEsol": -9.2, "LDA": -9.4, "HSE06": -7.4, "methods_agree_on_the_sign": "too close to tell"}, "the zinc blende phase's energy over the wurtzite phase's, in meV per formula unit": {"r²SCAN+rVV10": 5.1, "r²SCAN": 5.1, "PBEsol": 5.0, "LDA": 5.3, "HSE06": 5.2, "methods_agree_on_the_sign": "yes"}, "the wurtzite phase's gap, in eV": {"r²SCAN+rVV10": -0.03, "r²SCAN": -0.02, "PBEsol": -0.03, "LDA": -0.04, "HSE06": -0.03, "methods_agree_on_the_sign": "too close to tell"}, "the wurtzite phase's last filled and first empty levels, in eV": {"HSE06": [0.1, 0.07]}}, "phases": {"wurtzite": {"search": "PET-MAD relaxed 51 starts, of which 51 kept this phase, and r²SCAN+rVV10 refined 2.", "r²SCAN+rVV10": {"a_A": 3.161, "c_A": 5.148, "c_over_a": 1.629, "mean_u": 0.3767, "least_and_most_buckling_of_a_column_A": [0.61, 0.71], "volume_per_cation_site_A3": 22.27, "by_element": {"Ga": {"coordination": 4.0, "bond_A": 1.941, "bader_charge_e": 1.67}, "Be": {"coordination": 4.0, "bond_A": 1.815, "bader_charge_e": 1.73}, "Ge": {"coordination": 4.0, "bond_A": 1.877, "bader_charge_e": 2.07}, "N": {"coordination": 4.0, "bond_A": 1.932, "bader_charge_e": -1.69}}}, "r²SCAN": {"a_A": 3.168, "c_A": 5.159}, "PBEsol": {"a_A": 3.166, "c_A": 5.16}, "LDA": {"a_A": 3.137, "c_A": 5.115}, "gap_eV": {"r²SCAN+rVV10": 2.34, "r²SCAN": 2.34, "PBEsol": 1.86, "LDA": 2.09, "HSE06": 3.23}}, "layered hexagonal (held flat)": {"r²SCAN+rVV10": {"a_A": 3.275, "c_A": 4.734, "c_over_a": 1.446, "mean_u": 0.5, "least_and_most_buckling_of_a_column_A": [0.0, 0.0], "volume_per_cation_site_A3": 21.99, "by_element": {"Ga": {"coordination": 3.5, "bond_A": 1.928, "bader_charge_e": 1.71}, "Be": {"coordination": 3.0, "bond_A": 1.73, "bader_charge_e": 1.74}, "Ge": {"coordination": 3.6, "bond_A": 1.878, "bader_charge_e": 2.11}, "N": {"coordination": 3.4, "bond_A": 1.912, "bader_charge_e": -1.72}}}, "r²SCAN": {"a_A": 3.275, "c_A": 4.782}, "PBEsol": {"a_A": 3.281, "c_A": 4.751}, "LDA": {"a_A": 3.253, "c_A": 4.699}, "gap_eV": {"r²SCAN+rVV10": 1.88, "r²SCAN": 1.86, "PBEsol": 1.39, "LDA": 1.66, "HSE06": 2.72}, "last_filled_and_first_empty_levels'_shifts_from_the_wurtzite_phase_eV": {"HSE06": [0.45, -0.06]}}, "rock salt": {"search": "PET-MAD relaxed 67 starts, of which 67 kept this phase, and r²SCAN+rVV10 refined 11.", "r²SCAN+rVV10": {"a_A": 4.206, "volume_per_cation_site_A3": 18.6, "by_element": {"Ga": {"coordination": 5.9, "bond_A": 2.1, "bader_charge_e": 1.76}, "Ge": {"coordination": 5.9, "bond_A": 2.031, "bader_charge_e": 2.13}, "Be": {"coordination": 3.0, "bond_A": 1.716, "bader_charge_e": 1.73}, "N": {"coordination": 5.6, "bond_A": 2.078, "bader_charge_e": -1.78}}}, "r²SCAN": {"a_A": 4.216}, "PBEsol": {"a_A": 4.219}, "LDA": {"a_A": 4.181}, "gap_eV": {"r²SCAN+rVV10": 1.14, "r²SCAN": 1.15, "PBEsol": 0.68, "LDA": 0.69, "HSE06": 1.9}, "last_filled_and_first_empty_levels'_shifts_from_the_wurtzite_phase_eV": {"HSE06": [0.07, -1.26]}}, "zinc blende": {"search": "PET-MAD relaxed 51 starts, of which 51 kept this phase, and r²SCAN+rVV10 refined 2.", "r²SCAN+rVV10": {"a_A": 4.467, "volume_per_cation_site_A3": 22.29, "by_element": {"Ga": {"coordination": 4.0, "bond_A": 1.942, "bader_charge_e": 1.65}, "Ge": {"coordination": 4.0, "bond_A": 1.875, "bader_charge_e": 2.06}, "Be": {"coordination": 3.9, "bond_A": 1.816, "bader_charge_e": 1.73}, "N": {"coordination": 4.0, "bond_A": 1.933, "bader_charge_e": -1.67}}}, "r²SCAN": {"a_A": 4.477}, "PBEsol": {"a_A": 4.476}, "LDA": {"a_A": 4.435}, "gap_eV": {"r²SCAN+rVV10": 2.14, "r²SCAN": 2.13, "PBEsol": 1.67, "LDA": 1.89, "HSE06": 3.0}, "last_filled_and_first_empty_levels'_shifts_from_the_wurtzite_phase_eV": {"HSE06": [0.02, -0.21]}}}, "r²SCAN+rVV10_structure_of_the_wurtzite_phase": {"cell_A": [[9.483, 0.0, 0.0], [0.0, 10.95, 0.0], [0.0, 0.0, 10.297]], "fractional_positions": {"Ga": "0.0012 0.9992 0.9995; 0.1682 0.2490 0.9994; 0.9999 0.1663 0.2498; 0.1684 0.4155 0.2488; 0.0053 0.9997 0.5002; 0.1713 0.2433 0.5007; 0.0000 0.1663 0.7502; 0.1692 0.4150 0.7490; 0.0006 0.4996 0.9994; 0.1675 0.7514 0.9990; 0.0020 0.6663 0.2513; 0.1698 0.9188 0.2559; 0.0002 0.5008 0.5023; 0.1681 0.7550 0.5015; 0.0002 0.6671 0.7503; 0.1716 0.9194 0.7456; 0.3335 0.0007 0.9987; 0.4989 0.2528 0.9947; 0.3349 0.1643 0.2548; 0.4974 0.4157 0.2489; 0.4960 0.2461 0.5060; 0.3369 0.1670 0.7457; 0.3368 0.4978 0.9944; 0.5001 0.7510 0.9973; 0.3320 0.6642 0.2492; 0.4980 0.9201 0.2561; 0.4972 0.7557 0.5005; 0.3354 0.6642 0.7490; 0.4964 0.9195 0.7454; 0.6653 0.0005 0.9994; 0.8330 0.2497 0.9994; 0.6653 0.1677 0.2501; 0.8343 0.4167 0.2509; 0.6612 0.0010 0.5007; 0.8334 0.2492 0.5013; 0.6630 0.1711 0.7494; 0.8287 0.4170 0.7497; 0.6625 0.4984 0.9932; 0.8323 0.7498 0.9980; 0.8323 0.9189 0.2519; 0.6644 0.4978 0.5060; 0.8344 0.7518 0.5007; 0.6638 0.6625 0.7491; 0.8318 0.9174 0.7496", "Be": "0.3338 0.0007 0.5020; 0.5028 0.4138 0.7494", "Ge": "0.3352 0.4982 0.5051; 0.6658 0.6662 0.2505", "N": "0.0004 0.9982 0.1891; 0.1679 0.2491 0.1893; 0.0003 0.1676 0.4379; 0.1733 0.4181 0.4411; 0.9996 0.9992 0.6887; 0.1663 0.2495 0.6881; 0.0000 0.1664 0.9393; 0.1669 0.4165 0.9375; 0.0010 0.4999 0.1895; 0.1677 0.7511 0.1894; 0.0013 0.6677 0.4391; 0.1776 0.9210 0.4430; 0.9999 0.4997 0.6897; 0.1680 0.7489 0.6892; 0.9999 0.6671 0.9399; 0.1674 0.9168 0.9362; 0.3342 0.9993 0.1863; 0.4996 0.2514 0.1865; 0.3349 0.1565 0.4422; 0.4940 0.4182 0.4385; 0.3342 0.0020 0.6770; 0.4999 0.2613 0.6923; 0.3334 0.1662 0.9362; 0.4997 0.4168 0.9258; 0.3336 0.4997 0.1853; 0.5045 0.7478 0.1913; 0.3335 0.6597 0.4404; 0.4898 0.9210 0.4424; 0.3415 0.4955 0.6859; 0.5004 0.7500 0.6873; 0.3337 0.6664 0.9381; 0.4995 0.9164 0.9366; 0.6654 0.0000 0.1890; 0.8327 0.2511 0.1886; 0.6653 0.1688 0.4385; 0.8325 0.4179 0.4392; 0.6661 0.0022 0.6890; 0.8337 0.2502 0.6890; 0.6665 0.1668 0.9387; 0.8330 0.4172 0.9394; 0.6655 0.5050 0.1892; 0.8277 0.7470 0.1909; 0.6651 0.6664 0.4332; 0.8326 0.9180 0.4395; 0.6564 0.4951 0.6918; 0.8312 0.7486 0.6883; 0.6661 0.6667 0.9385; 0.8329 0.9163 0.9394"}}, "run_times": ["one phase's search with PET-MAD, and its r²SCAN+rVV10 relaxations in our DFT code, 6 runs (96 atoms): 153 to 633 s each on 4 vCPUs (AMD EPYC).", "one route's r²SCAN+rVV10 relaxations and elastic bands in our DFT code, with starts and steps from PET-MAD (96 atoms): 881 s on 4 vCPUs (AMD EPYC).", "r²SCAN+rVV10 single points in our DFT code, with a search for lower electronic states and Bader charges (96 atoms): 398 s on 8 vCPUs (AMD EPYC).", "the phases, bands and saddle relaxed again in r²SCAN, in our DFT code, with steps from PET-MAD (96 atoms): 806 s on 8 vCPUs (AMD EPYC 9755).", "r²SCAN single points in our DFT code, with a search for lower electronic states (96 atoms): 210 s on 8 vCPUs (AMD EPYC 9755).", "the phases, bands and saddle relaxed again in PBEsol, in our DFT code, with steps from PET-MAD (96 atoms): 423 s on 8 vCPUs (AMD EPYC 9755).", "PBEsol single points in our DFT code, with a search for lower electronic states (96 atoms): 204 s on 8 vCPUs (AMD EPYC 9755).", "the phases, bands and saddle relaxed again in LDA, in our DFT code, with steps from PET-MAD (96 atoms): 438 s on 8 vCPUs (AMD EPYC 9755).", "LDA single points in our DFT code, with a search for lower electronic states (96 atoms): 216 s on 8 vCPUs (AMD EPYC 9755).", "HSE06 single points in our DFT code, with a search for lower electronic states (96 atoms): 56 s on one H100."]}